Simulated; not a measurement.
{"formula": "Y5Ru2Ga", "space_group": "I4/mcm", "property": "electric field gradients and quadrupole couplings", "method": {"name": "r²SCAN", "program": "dft", "known_error": "In our tests on 74 crystals, none a known magnet or with a U, 83 quadrupole couplings lay typically 10% from the measured ones, but small ones can be far off, and in four salts with nearly degenerate d orbitals Fe's Mössbauer splittings were mostly 1.6 to 3 times too large."}, "notes": ["The gradients are for atoms at rest. Vzz is the tensor's principal value of largest size. A coupling is the size of eQVzz/h, for the isotope's tabulated quadrupole moment Q (Stone, IAEA, INDC(NDS)-0833, 2021). A site's number counts its element's sites in the structure's order.", "The gradients are those of the magnetic state, whose order, uneven filling of the orbitals or slight distortion can give a site a gradient or an asymmetry that the structure's symmetry forbids. Where it makes a site's atoms differ, the largest is given. An NQR line leaves out the hyperfine field of that order, which would split it."], "caution": "Some of these results are doubtful; see the notes after them.", "structure": {"cell": {"a": 7.612, "c": 13.48}, "sites": [["Y", "4c", 0, 0, 0], ["Y", "16l", 0.1644, 0.6644, 0.1369], ["Ru", "8h", 0.3637, 0.8637, 0], ["Ga", "4a", 0, 0, 0.25]], "relaxed_in": "r²SCAN", "starting_structure": "a calculated one from the Alexandria database"}, "values": {"sites": {"Y1": {"Vzz_1e21_V_per_m2": 6.66, "asymmetry": 0.0}, "Y2": {"Vzz_1e21_V_per_m2": 0.84, "asymmetry": 0.3}, "Ru": {"Vzz_1e21_V_per_m2": -6.3, "asymmetry": 0.0, "isotope": "101Ru", "quadrupole_coupling_size_MHz": 70.1, "highest_NQR_line_MHz": 21.0}, "Ga": {"Vzz_1e21_V_per_m2": -0.09, "asymmetry": 0.0, "Vzz_axis": "along c (towards a neighbouring Y)", "isotope": "69Ga", "quadrupole_coupling_size_MHz": 0.384, "highest_NQR_line_MHz": 0.192}}}, "ground_state": {"method": "r²SCAN", "program": "dft", "energy_above_hull_meV_per_atom": 29, "magnetic_order": "ferromagnetic", "kind_of_order_is_decided_in_this_method": false}, "notes_on_the_results": {"notes": ["At Ga, a coarser mesh of k-points changes the gradient by 28%.", "By Löwdin's projections, Ga's p orbital along the axis of Vzz holds 0.93 electrons, and the two across it 0.93 each on average. These counts move charge from anions to cations, so they compare only between sites with like neighbours, and to about 0.03 electron. In our tests an imbalance of under 0.2 electron followed the gradient poorly.", "At Y1, Y2 and Ru, a coarser mesh of k-points may change the gradient by up to a quarter, or by 0.04 × 10²¹ V/m² where it is small.", "The remaining notes are on the crystal's structure and ground state.", "DFT often gives a metal weak moments that the real one lacks, so this one's may not be real."]}, "run_times": {"this_property": ["r²SCAN single point with electric field gradients, 2 runs (16 atoms, spin-polarised): 48 s (245 k-points) and 1.8 min (600 k-points) on 16 vCPUs (AMD EPYC).", "r²SCAN single point (16 atoms, 245 k-points, spin-polarised): 57 s on 16 vCPUs (AMD EPYC).", "Together these used 56 vCPU-minutes."]}}